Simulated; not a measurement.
{"formula": "BaGd2CuO5", "space_group": "Pnma", "property": "relaxed structure and ground state", "method": {"name": "PBE0", "program": "dft", "in_general": "The crystal is relaxed with density functional theory in a plane-wave PAW code, using PBE0, a hybrid functional with a quarter of exact exchange, with spin. DFT starts from a learned potential's guess (PET-MAD or PET-OMat) where that lies near the starting structure, and from the starting structure too where the guess goes far. A few collinear magnetic orders are tried wherever a moment survives, and the relaxation keeps the starting symmetry unless such an order lowers it. All this is at 0 K, for perfectly ordered crystals, without zero-point energy, spin–orbit coupling, a Hubbard U or long-range dispersion forces. Here r²SCAN relaxes each crystal first and searches its magnetic orders. PBE0 then relaxes it again on a coarser k-mesh, and its energy is corrected to the usual mesh by the change that r²SCAN shows between the two. In HSE06, where we tested it, that leaves an error of about 2 meV per atom in an insulator, and up to 20 in a metal. Where both functionals give a crystal no moments and a gap of over 0.15 eV, and r²SCAN shows that the coarser mesh displaces its structure, that is corrected in the same way."}, "values": {"volume_Å3_per_atom": 14.14, "density_g_per_cm3": 7.77, "formation_energy_eV_per_atom": -2.765, "band_gap_eV": 4.4, "least_direct_gap_eV": 4.53, "magnetic_order": "antiferromagnetic", "net_spin_moment_μB_per_formula_unit": 0.0, "largest_atomic_spin_moment_μB": 6.88}, "structure": {"cell": {"a": 12.284, "b": 5.714, "c": 7.254}, "sites": [["Ba", "4c", 0.0945, 0.25, 0.0676], ["Gd", "4c", 0.212, 0.25, 0.6132], ["Gd", "4c", 0.4261, 0.25, 0.8944], ["Cu", "4c", 0.3399, 0.25, 0.2838], ["O", "4c", 0.4018, 0.25, 0.5774], ["O", "8d", 0.0682, 0.5094, 0.6651], ["O", "8d", 0.2282, 0.0067, 0.3514]], "relaxed_in": "PBE0", "starting_structure": "a calculated one from the Materials Project", "before_relaxation": {"space_group": "Pnma", "cell": {"a": 12.377, "b": 5.767, "c": 7.337}, "sites": [["Ba", "4c", 0.0938, 0.25, 0.0722], ["Gd", "4c", 0.2124, 0.25, 0.6149], ["Gd", "4c", 0.4259, 0.25, 0.8962], ["Cu", "4c", 0.339, 0.25, 0.2835], ["O", "4c", 0.4001, 0.25, 0.5825], ["O", "8d", 0.0673, 0.5079, 0.6662], ["O", "8d", 0.2276, 0.0059, 0.3545]]}}, "notes_on_the_results": {"notes": ["Relaxed BaGd₂CuO₅: space group Pnma, 36 atoms in the primitive cell, 14.14 Å³ per atom, 7.77 g/cm³", "Neighbours: Ba has 11 O at 2.59 to 3.29 Å. Gd1 has 7 O at 2.34 to 2.38 Å. Gd2 has 7 O at 2.32 to 2.42 Å and 1 Cu at 3.02 Å. Cu has 5 O (2 at 1.98, 2 at 2.01 and 1 at 2.26 Å) and 2 Gd at 2.86 and 3.02 Å [CuO₅ square pyramid]. O1 has 1 Cu at 2.26 Å, 2 Gd at 2.32 and 2.35 Å and 3 Ba (1 at 2.59 and 2 at 2.86 Å). O2 and O3 have 1 Cu at 1.98 to 2.01 Å, 3 Gd at 2.33 to 2.42 Å and 2 Ba at 2.98 to 3.29 Å. The shortest Ba–Cu distance is 3.31 Å, Gd–Gd 3.33 Å, Ba–Gd 3.60 Å and Ba–Ba 3.81 Å.", "Formation energy: −2.765 eV per atom, from bcc Ba (space group Im-3m), ferromagnetic hcp Gd (space group P6_3/mmc), fcc Cu (space group Fm-3m) and O₂ molecules.", "Magnetism: antiferromagnetic, with no net moment. Cu spins are parallel out to 5.71 Å, and opposed in all of the Cu–Cu pairs at 5.79 Å and in all at 6.16 Å. Gd spins are opposed in all of the Gd1–Gd2 pairs at 3.33 Å and in none at 3.51 Å. The moments within atomic spheres, whose radii are about 0.4 of each atom's shortest bond and so grow with it, are Gd1 ±6.88, Gd2 ±6.88, Cu ±0.71, O2 ±0.08, O3 ±0.08 μB. r²SCAN searched the magnetic orders from 64 collinear starts, and its best with opposed spins was then relaxed in PBE0, as were parallel spins. In PBE0 it lies 3.6 meV per Gd or Cu atom below them. In r²SCAN itself, the best order with opposed spins lies 8.4 meV per Gd or Cu atom below parallel spins.", "r²SCAN had relaxed the crystal to 14.13 Å³ per atom.", "Band gap (PBE0): 4.40 eV, indirect, from the zone-boundary point k = (0.5, 0, 0) to a point near k = (0.5, 0.37, 0). The least direct gap is 4.53 eV, at a point near k = (0.5, 0.37, 0). On this structure r²SCAN's gap is 1.53 eV, from the zone-boundary point k = (0.5, 0, 0.5) to the zone-boundary point k = (0.5, 0.5, 0.5), and its least direct gap is 1.66 eV. Here k is in the reciprocal axes of the conventional cell."]}, "run_times": {"this_calculation": ["The learned potential PET-OMat, first guess at the structure, which DFT may not use (36 atoms): 17 s on 4 vCPUs (AMD EPYC).", "r²SCAN single point, 3 runs (36 atoms, spin-polarised): from 53 s (16 k-points) to 2.0 min (18 k-points) on 4 vCPUs, summing to 4.3 min.", "r²SCAN single point, 74 runs (spin-polarised): from 11 s (36 atoms, 24 k-points, light settings) to 2.4 min (36 atoms, 96 k-points) on 16 vCPUs, summing to 52 min.", "r²SCAN relaxation (36 atoms, 40 k-points, spin-polarised, 5 steps): 63 s on 16 vCPUs (Intel Xeon).", "PBE0 single point, 2 runs (36 atoms, 18 k-points, spin-polarised): 2.2 to 3.2 min each on 32 vCPUs (Intel Xeon).", "PBEsol+U single point, 4 runs (36 atoms, 6 k-points, spin-polarised): 18 to 34 s each on 4 vCPUs (Intel Xeon), summing to 1.7 min.", "PBEsol+U search for the lowest filling of the orbitals, 2 runs (36 atoms, 6 k-points, spin-polarised, light settings): 2.1 to 2.8 min each on 4 vCPUs (Intel Xeon).", "PBE0 single point, 2 runs (36 atoms, 18 k-points, spin-polarised): 5.9 to 13 min each on 32 vCPUs (Intel Xeon).", "PBE0 relaxation, 2 runs (36 atoms, 18 k-points, spin-polarised, 5 steps): 6.0 to 7.0 min each on 32 vCPUs.", "r²SCAN single point with band energies, 3 runs (36 atoms, 105 k-points, spin-polarised): from 91 s (bands at 60 k-points) to 2.4 min (bands at 86 k-points) on 16 vCPUs (AMD EPYC), summing to 6.1 min.", "PBE0 single point with band energies (36 atoms, 18 k-points, bands at 7 k-points, spin-polarised): 3.4 min on 32 vCPUs (Intel Xeon).", "Together these used 39 vCPU-hours."]}}